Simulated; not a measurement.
{"formula": "Y2HfP3", "space_group": "P-3m1", "property": "relaxed structure and formation energy", "method": {"name": "r²SCAN", "program": "dft", "known_error": "On compounds other than oxides and halides in our tests, it missed measured formation enthalpies by 0.06 eV per atom and volumes by 1.6% on average. Its competing phases and elements may have used any of our builds. Put on one zero, their energies agreed within 0.13 meV per atom in nine of ten, but about one magnetic run in fifty ended in another state."}, "notes": ["A learned potential took the relaxation's first steps, and DFT finished it. No distortion of lower symmetry was looked for, except any that an order of spins or orbitals brings, so the crystal may be unstable against one.", "The values with spin–orbit coupling rest on a further run, with no atom moved. All the others leave it out.", "The hull is built from a list of measured and predicted phases of these elements, in the same method. Most of those were relaxed by a learned potential and then loosely by DFT, which in a few left the potential's cell as it was.", "In our tests the cohesive energies of 22 transition metals missed by 0.4 eV per atom on average, and a compound carries its elements' errors in proportion.", "The states at the Fermi level are averaged over about 0.1 eV.", "A label such as P1 counts that element's sites, in the structure's order.", "The formation energy is relative to hcp Y (ferromagnetic in r²SCAN, unlike the real metal; the moments lower that metal by about 40 meV per Y atom), hcp Hf and black P (measured enthalpies usually start from red P or else from white P, which lies higher).", "Our list of phases has no other structure of this formula, so none was compared."], "values": {"formation_energy_eV_per_atom": -1.717, "energy_above_hull_meV_per_atom": 10, "cohesive_energy_eV_per_atom": 5.84, "band_gap_eV": 0.0, "states_at_fermi_level_per_eV_per_atom": 0.23, "unenhanced_sommerfeld_coefficient_mJ_per_K2_per_mol_of_atoms": 0.54, "density_g_per_cm3": 5.94, "volume_Å3_per_atom": 20.93, "magnetic_order": "none", "formation_energy_with_spin_orbit_eV_per_atom": -1.715, "band_gap_with_spin_orbit_eV": 0.0, "states_at_fermi_level_with_spin_orbit_per_eV_per_atom": 0.23, "dimensions_of_bonding": 3, "is_polar": false, "nearest_neighbours_Å": {"Hf–P": 2.67, "Y–P": 2.79}, "neighbours": {"Y": "6 P (3 at 2.79 and 3 at 2.81 Å) [YP₆ octahedron]", "Hf": "6 P at 2.67 Å [HfP₆ octahedron, angles 87 to 93°]", "P1": "6 Y at 2.79 Å", "P2": "3 Hf at 2.67 Å and 3 Y at 2.81 Å"}, "shortest_distances_of_other_pairs_Å": {"Y–Hf": 3.86, "Y–Y": 3.89, "Hf–Hf": 3.89}, "lowest_mixture_of_other_formulas": [{"formula": "YP", "space_group": "Fm-3m", "share_of_atoms": 0.667, "formation_energy_eV_per_atom": -1.872, "structure_is_from": "the Materials Project"}, {"formula": "HfP", "space_group": "P6_3/mmc", "share_of_atoms": 0.333, "formation_energy_eV_per_atom": -1.437, "structure_is_from": "the Materials Project"}], "energy_above_that_mixture_meV_per_atom": 10}, "structure": {"cell": {"a": 3.886, "c": 9.604}, "sites": [["Y", "2d", "1/3", "2/3", 0.3274], ["Hf", "1a", 0, 0, 0], ["P", "1b", 0, 0, 0.5], ["P", "2d", "1/3", "2/3", 0.8494]], "relaxed_in": "r²SCAN", "before_relaxation": {"source": "a calculated one from the Open Quantum Materials Database", "space_group": "P-3m1", "cell": {"a": 3.884, "c": 9.592}, "sites": [["Y", "2d", "1/3", "2/3", 0.3276], ["Hf", "1a", 0, 0, 0], ["P", "1b", 0, 0, 0.5], ["P", "2d", "1/3", "2/3", 0.8489]]}}, "notes_on_the_results": {"notes": ["Through its 6 P, Y shares edges with 9 Y and 3 Hf, and corners with 3 Y (Y–P–Y 180°) and 3 Hf. Through its 6 P, Hf shares edges with 6 Y and 6 Hf, and corners with 6 Y.", "No lower state came from starting with parallel or opposed spins."]}, "run_times": {"relaxation_and_ground_state": ["The learned potential PET-MAD, first guess at the structure, which DFT may not use (6 atoms): 14 s on 4 vCPUs (Intel Xeon).", "r²SCAN single point, 9 runs: from 5 s (6 atoms, 243 k-points, light settings) to 13 s (12 atoms, 162 k-points, spin-polarised, light settings) on 4 vCPUs, summing to 71 s.", "r²SCAN single point, 2 runs (12 atoms, 200 k-points, spin-polarised, light settings): 8 to 11 s each on 16 vCPUs (AMD EPYC).", "r²SCAN relaxation (6 atoms, 400 k-points, 5 steps): 11 s on 4 vCPUs (AMD EPYC).", "r²SCAN single point with band energies (6 atoms, 400 k-points, bands at 235 k-points): 12 s on 4 vCPUs (AMD EPYC).", "r²SCAN single point with density of states (6 atoms, 144 k-points, 1,152-point k-mesh for the density of states): 10 s on 4 vCPUs (Intel Xeon).", "r²SCAN+SOC single point with density of states (6 atoms, 144 k-points, 1,152-point k-mesh for the density of states): 10 s on 16 vCPUs (AMD EPYC).", "Together these used 16 vCPU-minutes."]}}